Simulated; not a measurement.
{"formula": "Cu2BrCl3", "space_group": "C2/m", "property": "refractive index and optical absorption", "method": {"name": "r²SCAN+rVV10 by independent particles, moved to HSE06's gap, without excitons, local fields, phonons or spin–orbit coupling", "program": "dft", "known_error": "We have no test on magnets, and in our tests on 54 other crystals with direct gaps over 1.2 eV, it missed the refractive index measured below the gap by 3% on average."}, "notes": ["The onsets share the error of HSE06's gap. In our tests on 44 magnetic insulators of 3d metals, HSE06 missed the measured gap, mostly an edge of absorption, by 0.7 eV on average, and was usually too wide.", "Coordinates of k are in the reciprocal axes of the conventional cell.", "The remaining notes are on the crystal's structure and ground state.", "Without a U, the gap in r²SCAN+rVV10 of a compound with moments on an open d shell can be several times too narrow.", "r²SCAN+rVV10 can choose the wrong magnetic order, or give one to a crystal that really has none."], "caution": "Some of these results are doubtful; see the notes after them.", "structure": {"cell": {"a": 18.152, "b": 3.353, "c": 11.587, "beta": 131.28}, "sites": [["Cu", "4i", 0.1273, 0, 0.3719], ["Cu", "4i", 0.3732, 0, 0.1192], ["Br", "4i", 0.4307, 0, 0.5558], ["Cl", "4i", 0.0712, 0, 0.9406], ["Cl", "4i", 0.1818, 0, 0.8185], ["Cl", "4i", 0.3197, 0, 0.6903]], "relaxed_in": "r²SCAN+rVV10", "starting_structure": "a calculated one from the Alexandria database"}, "values": {"refractive_index_at_long_wavelengths": 2.09, "electronic_permittivity": 4.38, "refractive_index_at_589_nm": 2.28, "refractive_index_at_589_nm_by_polarisation": {"at 61° from c": 1.85, "along b": 2.38, "at 19° from a": 2.56}, "birefringence_at_long_wavelengths": 0.45, "birefringence_at_589_nm": 0.716, "abbe_number": null, "onset_of_direct_absorption_at_1_per_μm_eV": 2.58, "onset_above_band_gap_eV": 0.73, "onset_of_direct_absorption_at_10_per_μm_eV": 2.64, "direct_absorption_at_589_nm_per_μm": 0, "efficiency_of_an_ideal_solar_cell_0.5_μm_thick_by_direct_absorption_percent": 8.0}, "ground_state": {"method": "r²SCAN+rVV10", "program": "dft", "energy_above_hull_meV_per_atom": 8, "magnetic_order": "antiferromagnetic"}, "notes_on_the_results": {"notes": ["Every transition is moved up by 1.48 eV, which makes the least direct gap 2.34 eV, as in HSE06. The band gap in HSE06 is 1.85 eV, and without phonons nothing is absorbed between the two.", "The transition across r²SCAN+rVV10's least direct gap, at the zone-boundary point k = (1, 0, 0), is forbidden or nearly so: its Kane energy 2|p|²/m is under 0.01 eV. No transition at that point up to 3.0 eV higher has a mean Kane energy of 1 eV.", "The polarisations' onsets lie close together: their spread, from where one reaches 1 per μm to where all do, is 0.06 eV.", "Up to 9 eV, the mean ε₂, smoothed by 0.1 eV, has peaks of 4.0 at 2.9 eV, 5.1 at 4.2 eV, 1.2 at 5.2 eV and 2.3 at 6.0 eV.", "The mean index rises by 0.4066 from 656 to 486 nm, for an Abbe number of 3.2, which doesn't count, since the crystal absorbs at or near those wavelengths.", "Sunlight (AM1.5G) offers 18.2 mA/cm² above the band gap of 1.85 eV, of which a film 500 nm thick on a mirror, with no reflection at its front, absorbs 5.7 by direct transitions. With only the radiative loss of a perfect absorber with that gap, a film's efficiency would be 8.0%. With so indirect a gap a real film also absorbs with a phonon's help, as silicon does, and could be far more efficient. That is as uncertain as the absorption near the edge.", "The shift exceeds the gap that it corrects, so the strength of the absorption near the edge is uncertain. Where that absorption is strong, the index is uncertain too, even at long wavelengths. In a magnet one shift for all transitions is crude, and those within an ion's own shell, which colour many such crystals, are missing. Local fields would lower the index and the absorption most for light polarised perpendicular to its chains."]}, "run_times": {"this_property": ["HSE06 single point with band energies (12 atoms, 24 k-points, bands at 4 k-points, spin-polarised): 84 s on 16 vCPUs (Intel Xeon).", "r²SCAN+rVV10 single point with independent-particle optics (12 atoms, 180 k-points, 116 bands, k·p interpolation between the k-points, spin-polarised): 2.3 min on 16 vCPUs (Intel Xeon).", "r²SCAN+rVV10 single point with independent-particle optics (12 atoms, 180 k-points, 1 k-point for the optics, 18 empty bands, spin-polarised): 1.9 min on 16 vCPUs (Intel Xeon).", "Together these used 90 vCPU-minutes."]}}